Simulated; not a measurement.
{"formula": "Hf3Au4", "space_group": "I4/mmm", "property": "plasma frequency and Fermi velocity", "method": {"name": "r²SCAN", "program": "The DFT code and BoltzTraP2 26.3.1", "known_error": "In our tests on 28 metals, its plasma frequencies missed the measured ones by 13% in the median and were mostly too high, most of all in the magnets Fe and FeSn, at 1.7 and 2.6 times the measured."}, "notes": ["BoltzTraP2 interpolated the bands from 456 irreducible k-points. The sums over the Fermi surface are at 300 K, without spin–orbit coupling. The plasma frequency is Drude's, unscreened. All electrons are taken to have one mean free path λ, which isn't calculated. Correlations that make electrons heavier are left out."], "structure": {"cell": {"a": 3.512, "c": 21.419}, "sites": [["Hf", "2a", 0, 0, 0], ["Hf", "4e", 0, 0, 0.2934], ["Au", "4e", 0, 0, 0.1394], ["Au", "4e", 0, 0, 0.4322]], "relaxed_in": "r²SCAN", "starting_structure": "a calculated one from the Open Quantum Materials Database"}, "values": {"plasma_frequency_eV": 3.86, "rms_fermi_velocity_1e5_m_per_s": 5.58, "resistivity_times_mean_free_path_1e-16_ohm_m2": 19.5, "lowest_plasma_frequency_eV": 2.3, "highest_plasma_frequency_eV": 4.44, "resistivity_times_mean_free_path_along_best_axis_1e-16_ohm_m2": 14.7, "resistivity_times_mean_free_path_along_worst_axis_1e-16_ohm_m2": 56.8}, "ground_state": {"method": "r²SCAN", "program": "dft", "energy_above_hull_meV_per_atom": 0, "magnetic_order": "none"}, "notes_on_the_results": {"notes": ["The plasma frequency is 4.44 eV in the ab plane and 2.30 along c, with a root mean square of 3.86. On their own k-mesh, these sums have 0.35 states per eV and atom at the Fermi level.", "The resistivity times λ is 14.7 × 10⁻¹⁶ Ω m² in the ab plane and 56.8 along c, with a harmonic mean of 19.5."]}, "run_times": {"this_property": ["r²SCAN single point with band energies, 2 runs (7 atoms, 324 k-points): 18 s (bands at 72 k-points) and 23 s (bands at 157 k-points) on 4 vCPUs (AMD EPYC).", "r²SCAN single point with band energies, 3 runs (7 atoms, 324 k-points): from 13 s (bands at 320 k-points) to 16 s (bands at 456 k-points) on 16 vCPUs (AMD EPYC), summing to 44 s.", "BoltzTraP2, band interpolation and Boltzmann transport, 3 runs (7 atoms, 3 bands): from 5 s (72 irreducible k-points) to 7 s (456 irreducible k-points) on 4 vCPUs (AMD EPYC), summing to 18 s.", "Together these used 16 vCPU-minutes."]}}